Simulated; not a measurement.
{"reaction": "Hf(OEt)4 + HF → HfF(OEt)3 + EtOH", "what": "Exchange of OEt in tetraethoxohafnium with HF, in the gas", "ligands": {"OEt": "ethoxo"}, "about": "Each species is calculated as one uncharged molecule in vacuum, in its lowest form found, whatever its form in a real solid, liquid or vapour. Molecules are chosen to fill series, and some have never been made.", "series": ["Exchange of OEt in M(OEt)4 with HF, in the gas", "Exchange of X in HfX4 with HF, in the gas", "Exchange of OEt in Hf(OEt)4 with a co-reactant, in the gas"], "method": {"program": "The DFT code, in Gaussian basis sets, with all electrons and scalar relativity (X2C).", "structures": "Shapes, conformers and spins were searched with the learned potential OrbMol-v2. The lowest few of each spin were then relaxed in PBE0-D3(BJ), which also gave the harmonic vibrations. That used x2c-TZVPPall on C and H, and the energies' basis on other atoms.", "energies": "Single points on those structures, each with a search for lower electronic states, in x2c-TZVPPall (quadruple zeta from K on) with added diffuse functions, and with no counterpoise correction. Open shells are unrestricted, and so is a singlet where that lowers it. Each species has the spin that is lowest in ωB97M-V, which is the main method. ωB97M(2) is a double hybrid.", "CCSD(T)": "On restricted Hartree–Fock orbitals, in x2c-TZVPPall, plus MP2's change on going to x2c-QZVPPall with added diffuse functions. Hf to Hg instead have cc-pwCVTZ-PP and cc-pwCVQZ-PP, with core potentials. The valence is correlated, with any shells just under it, and the rest is frozen. It isn't extrapolated to a complete basis.", "thermal_terms": "An ideal gas at 1 bar, of rigid rotors with PBE0-D3(BJ)'s unscaled harmonic vibrations. The entropy of modes under about 100 cm⁻¹ is damped by Grimme's formula. Only one conformer counts, so entropies and free energies of floppy molecules are rough. All the methods share these terms, and the spin–orbit shift.", "charges_and_bond_orders": "Intrinsic charges and spin populations come from the DFT code's own form of intrinsic atomic orbitals, and bond orders are Wiberg–Mayer indices in similar orbitals.", "spin_orbit_coupling": "Its shift is that of self-consistent two-component PBE0, in a triple-zeta basis with spin–orbit core potentials on heavy atoms. A light degenerate radical has its first-order lowering instead, and a free F, Cl or Br atom has its hydride's shift plus that lowering (an atom's from the DFT code's built-in PBE atom)."}, "check_against_measurements": "This reaction counts as unchecked, as the check had too few cases like it. On 30 measured exchange enthalpies (nearly all the mean, per ligand, of replacing all of a centre's halides, methyls or hydrides with HF or water), ωB97M-V is off by a mean of 5 kJ/mol (11%), and passes the marks that were set beforehand.", "check_of_the_search": "Of 139 random reactions that were searched again, with 2.5 times the effort and other random starts, 0 of 263 species and 2 of 32 saddles came out over 4 kJ/mol lower. The largest fall in a barrier was 41 kJ/mol (13%). The reaction enthalpies moved by a mean of 0.1 kJ/mol (0.04%). That leaves out 1 whose repeat hadn't ended.", "products_less_reactants": {"enthalpy_at_298_K_kJ_per_mol": {"ωB97M-V": -47.9, "PBE0-D3(BJ)": -46.6, "r²SCAN-D4": -50.6, "ωB97M(2)": -44.2, "CCSD(T)": -42.4}, "agreement": "The 5 values agree on its sign. They span 8 kJ/mol, or 17% of ωB97M-V's.", "its_parts_kJ_per_mol": {"ωB97M-V electronic energy": -51.4, "spin–orbit shift": 0.0, "PBE0-D3(BJ) zero-point energy": 8.5, "heating to 298 K": -5.1}, "PBE0-D3(BJ)_entropy_at_298_K_J_per_mol_K": 17, "ωB97M-V_Gibbs_energy_at_1_bar_kJ_per_mol": {"298 K": -53, "500 K": -59, "700 K": -65}, "D3(BJ)_dispersion's_part_of_PBE0's_value_kJ_per_mol": 4.7}, "barrier": {"path": "One step, in the reactant's spin, in which one molecule of the co-reactant binds to the centre, and passes a hydrogen to the leaving ligand's donor atom. No other mechanism was searched, and one may be faster. Any complex of the two reactants isn't calculated here. Where a Lewis acid meets a base such as NH3 or H2O, the barrier from their complex can be higher by 100 kJ/mol or more.", "search": "It's the lowest found in 48 tries with the learned potential OrbMol-v2, refined in PBE0-D3(BJ). Only the potential's own saddle, which lies close by, was followed downhill to both sides. ", "check_against_measurements": "This kind of step is unchecked, as the check had no such case. A check on 9 measured activation energies (of β-hydride elimination from alkyls of B, Al and Ga, and of the decay of SiH4, Si2H6 and GeH4) missed its marks, as only 5 gave a saddle in PBE0. With ωB97M-V added for such saddles, 9 of the same cases give one, and ωB97M-V is off by a mean of 10 kJ/mol (6.3%), and most on Si2H6, whose saddle lies under its products. Its changes between like molecules are 83% off, and too few are clear for a verdict.", "notes": ["The saddle lies below the separate reactants, which first bind to each other."], "from_the_separate_reactants_to_the_saddle_without_tunnelling": {"enthalpy_at_298_K_kJ_per_mol": {"ωB97M-V": -44.9, "PBE0-D3(BJ)": -44.5, "r²SCAN-D4": -53.3, "ωB97M(2)": -41.8, "CCSD(T)": -40.0}, "agreement": "The 5 values agree on its sign. They span 13 kJ/mol, or 30% of ωB97M-V's.", "its_parts_kJ_per_mol": {"ωB97M-V electronic energy": -43.0, "spin–orbit shift": 0.2, "PBE0-D3(BJ) zero-point energy": 4.2, "heating to 298 K": -6.3}, "PBE0-D3(BJ)_entropy_at_298_K_J_per_mol_K": -167, "ωB97M-V_Gibbs_energy_at_1_bar_kJ_per_mol": {"298 K": 5, "500 K": 39, "700 K": 74}, "D3(BJ)_dispersion's_part_of_PBE0's_value_kJ_per_mol": -10.7}, "saddle_in_PBE0-D3(BJ)": {"imaginary_wavenumber_cm⁻¹": 153, "breaking": [{"bond": "F–H", "length_Å": 1.062, "order": 0.44}, {"bond": "Hf–O", "length_Å": 2.072, "order": 0.59}], "forming": [{"bond": "O–H", "length_Å": 1.3, "order": 0.33}, {"bond": "Hf–F", "length_Å": 2.359, "order": 0.22}], "moving_hydrogen's_intrinsic_charge_e": 0.43, "centre's_intrinsic_charge_e": 1.59, "atoms_Å": "Hf 0.000 0.000 0.000; C -0.734 1.533 -3.444; C -1.008 2.244 -2.136; O -0.573 1.499 -1.043; H -1.081 2.133 -4.288; H 0.336 1.355 -3.566; H -1.248 0.570 -3.469; H -0.506 3.219 -2.124; H -2.082 2.435 -2.033; C 2.688 -3.003 -0.449; C 2.254 -1.929 -1.423; O 1.315 -1.078 -0.854; H 1.831 -3.603 -0.137; H 3.136 -2.554 0.440; H 3.424 -3.666 -0.909; H 1.824 -2.389 -2.321; H 3.123 -1.343 -1.746; C 3.083 0.222 2.405; C 1.879 1.141 2.427; O 0.931 0.769 1.484; H 2.786 -0.805 2.631; H 3.554 0.232 1.421; H 3.821 0.536 3.146; H 2.194 2.174 2.234; H 1.420 1.130 3.423; C -0.599 -2.748 2.609; C -1.503 -1.547 2.438; O -1.408 -0.999 1.146; H -0.855 -3.531 1.893; H 0.445 -2.468 2.452; H -0.694 -3.159 3.616; H -2.546 -1.823 2.623; H -1.238 -0.769 3.162; F -1.657 -1.302 -1.058; H -1.818 -1.416 -0.014"}}, "rates": {"method": "Transition-state theory for this one path, with no tunnelling or recrossing, for a free precursor molecule in 100 Pa of the co-reactant. It's capped where the step or its reverse would outrun the collisions of hard spheres 5 Å across. Where the two bind by over about 90 kJ/mol, most of the precursor can be held as their complex, and reacts more slowly than this. It's the forward rate alone, in the high-pressure limit, so a small molecule at a reactor's pressure can be far slower, and a surface far faster. The rates aren't checked against measurements, and an error of 10 kJ/mol changes one 8-fold at 300 °C. The methods share their entropies, whose error can be tenfold too, and isn't in the spread.", "200 °C": {"log10_of_the_rate_per_s": {"ωB97M-V": 6.2, "PBE0-D3(BJ)": 6.1, "r²SCAN-D4": 6.9, "ωB97M(2)": 5.8, "CCSD(T)": 5.6}, "spread_across_methods_in_powers_of_ten": 1.3, "at the cap that the reactants' meeting sets": ["r²SCAN-D4"], "in_ωB97M-V": {"set_by": "the saddle", "ΔH_kJ_per_mol": -47, "log10_of_the_prefactor_of_exp(−ΔH/RT)_per_s": 1.0}}, "300 °C": {"log10_of_the_rate_per_s": {"ωB97M-V": 5.3, "PBE0-D3(BJ)": 5.3, "r²SCAN-D4": 6.1, "ωB97M(2)": 5.0, "CCSD(T)": 4.9}, "spread_across_methods_in_powers_of_ten": 1.2, "in_ωB97M-V": {"set_by": "the saddle", "ΔH_kJ_per_mol": -47, "log10_of_the_prefactor_of_exp(−ΔH/RT)_per_s": 1.0}}, "400 °C": {"log10_of_the_rate_per_s": {"ωB97M-V": 4.8, "PBE0-D3(BJ)": 4.7, "r²SCAN-D4": 5.4, "ωB97M(2)": 4.5, "CCSD(T)": 4.4}, "spread_across_methods_in_powers_of_ten": 1.0, "in_ωB97M-V": {"set_by": "the saddle", "ΔH_kJ_per_mol": -47, "log10_of_the_prefactor_of_exp(−ΔH/RT)_per_s": 1.1}}}, "species": [{"species": "Hf(OEt)4", "name": "tetraethoxohafnium", "formula": "C8H20HfO4", "spin": "singlet", "starts_relaxed": {"by the learned potential": 48, "by DFT, until clearly higher": 2}, "in_PBE0-D3(BJ)": {"bonds_to_the_centre": [{"ligand": "OEt", "count": 4, "distances_Å": {"Hf–O": 1.918}, "bond_order": 0.96, "relaxed_force_constant_N_per_m": 390, "ligand's_intrinsic_charge_e": -0.39}], "angles_degrees": {"O–Hf–O": [109, 110]}, "centre's_charge_e": {"intrinsic": 1.56, "Bader": 2.69}, "dipole_moment_D": 0.65, "highest_filled_level_eV": -7.37, "orbital_gap_eV": 7.11, "zero_point_energy_kJ_per_mol": 733.5, "entropy_at_298_K_J_per_mol_K": 653, "strongest_harmonic_infrared_bands_[cm⁻¹,km/mol]": [[521, 207], [1215, 2124], [3004, 382], [3033, 121], [3126, 269]], "atoms_Å": "Hf 0.000 0.000 0.000; C -1.592 0.809 -3.578; C -1.672 1.643 -2.317; O -0.998 1.045 -1.262; H -2.123 1.297 -4.398; H -0.552 0.665 -3.876; H -2.039 -0.174 -3.415; H -1.247 2.638 -2.501; H -2.722 1.793 -2.036; C 1.646 -3.478 -1.186; C 2.029 -2.066 -1.576; O 1.221 -1.126 -0.950; H 0.610 -3.685 -1.463; H 1.745 -3.617 -0.108; H 2.289 -4.204 -1.688; H 1.947 -1.945 -2.663; H 3.076 -1.877 -1.311; C 3.226 1.381 1.994; C 1.811 1.920 1.984; O 0.979 1.159 1.174; H 3.242 0.357 2.372; H 3.642 1.380 0.985; H 3.867 1.994 2.631; H 1.811 2.958 1.629; H 1.410 1.932 3.005; C -2.033 -3.347 0.915; C -2.047 -2.011 1.628; O -1.197 -1.097 1.020; H -2.358 -3.231 -0.121; H -1.026 -3.769 0.912; H -2.702 -4.054 1.409; H -3.066 -1.606 1.639; H -1.745 -2.145 2.674"}}, {"species": "HF", "name": "hydrogen fluoride", "formula": "HF", "smiles": "F", "spin": "singlet"}, {"species": "HfF(OEt)3", "name": "triethoxofluorohafnium", "formula": "C6H15FHfO3", "spin": "singlet", "starts_relaxed": {"by the learned potential": 52, "by DFT, until clearly higher": 3}, "in_PBE0-D3(BJ)": {"bonds_to_the_centre": [{"ligand": "F", "count": 1, "distances_Å": {"Hf–F": 1.922}, "bond_order": 0.76, "relaxed_force_constant_N_per_m": 372, "ligand's_intrinsic_charge_e": -0.54}, {"ligand": "OEt", "count": 3, "distances_Å": {"Hf–O": 1.907}, "bond_order": 1.0, "relaxed_force_constant_N_per_m": 408, "ligand's_intrinsic_charge_e": -0.37}], "angles_degrees": {"F–Hf–O": [109], "O–Hf–O": [110]}, "centre's_charge_e": {"intrinsic": 1.65, "Bader": 2.71}, "dipole_moment_D": 3.41, "highest_filled_level_eV": -7.74, "orbital_gap_eV": 7.39, "zero_point_energy_kJ_per_mol": 556.4, "entropy_at_298_K_J_per_mol_K": 573, "strongest_harmonic_infrared_bands_[cm⁻¹,km/mol]": [[616, 158], [1207, 1203], [1262, 200], [3015, 250], [3127, 193]], "atoms_Å": "Hf 0.000 0.000 0.000; F 1.784 -0.554 -0.449; C -3.376 -1.658 -1.323; C -2.255 -2.326 -0.557; O -1.206 -1.444 -0.310; H -3.014 -1.281 -2.282; H -4.185 -2.366 -1.515; H -3.782 -0.818 -0.756; H -1.872 -3.183 -1.123; H -2.631 -2.713 0.397; C -2.577 2.584 -1.531; C -1.081 2.552 -1.759; O -0.483 1.489 -1.087; H -3.038 1.661 -1.887; H -3.028 3.423 -2.066; H -2.800 2.695 -0.468; H -0.629 3.490 -1.416; H -0.865 2.464 -2.829; C -1.355 2.159 3.007; C -0.345 1.036 3.094; O -0.059 0.505 1.839; H -1.559 2.571 3.997; H -2.296 1.797 2.586; H -0.981 2.963 2.370; H -0.725 0.238 3.743; H 0.585 1.401 3.545"}}, {"species": "EtOH", "name": "ethanol", "formula": "C2H6O", "smiles": "CCO", "spin": "singlet"}], "run_times": ["search over shapes, conformers and spins, with the learned potential OrbMol-v2, 4 runs (2 to 33 atoms): 10 to 342 s each on 4 vCPUs (AMD EPYC).", "PBE0-D3(BJ) relaxations and vibrations, in the DFT code, 2 runs (26 to 33 atoms): 409 to 430 s each on 16 vCPUs (AMD EPYC).", "single points in four functionals, with PBE0's charges and bond orders, in the DFT code, 3 runs (26 to 35 atoms): 95 to 157 s each on 16 vCPUs (AMD EPYC).", "PBE0-D3(BJ) relaxations and vibrations, in the DFT code, 2 runs (2 to 9 atoms): 4 to 13 s each on 4 vCPUs (AMD EPYC).", "single points in four functionals, with PBE0's charges and bond orders, in the DFT code, 2 runs (2 to 9 atoms): 9 to 28 s each on 4 vCPUs (AMD EPYC).", "PBE0 single points without and with spin–orbit coupling, in the DFT code, 2 runs (33 to 35 atoms): 14 to 15 s each on 16 vCPUs (AMD EPYC).", "CCSD(T) in a triple-zeta basis, and MP2 in a quadruple-zeta one, in the DFT code, 3 runs (26 to 35 atoms): 39 to 75 s each on one H200.", "PBE0 single points without and with spin–orbit coupling, in the DFT code, 2 runs (2 to 9 atoms): 3 to 4 s each on 4 vCPUs (AMD EPYC).", "CCSD(T) in a triple-zeta basis, and MP2 in a quadruple-zeta one, in the DFT code (2 atoms): 3 s on 4 vCPUs (AMD EPYC).", "PBE0 single points without and with spin–orbit coupling, in the DFT code (26 atoms): 16 s on 8 vCPUs (AMD EPYC).", "CCSD(T) in a triple-zeta basis, and MP2 in a quadruple-zeta one, in the DFT code (9 atoms): 7 s on 8 vCPUs (AMD EPYC).", "search for the saddle point, with the learned potential OrbMol-v2 (35 atoms): 911 s on 4 vCPUs (AMD EPYC).", "PBE0-D3(BJ) saddle search and vibrations, in the DFT code (35 atoms): 347 s on 16 vCPUs (AMD EPYC)."]}